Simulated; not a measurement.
{"formula": "La2TaIr4Si3", "space_group": "P-4m2", "property": "Mössbauer parameters", "of": {"nucleus": "193Ir"}, "method": {"name": "r²SCAN", "program": "dft", "known_error": "These runs use's own PAW data, which differ from the ground state's."}, "notes": ["Spin–orbit coupling is left out, which can move the gradients at and beside Ta and Ir. In our tests it moved some heavy elements' by next to nothing, and Bi's in Bi₂Se₃ by over half."], "values": {"sites": {"Ir1": {"isomer_shift_mm_per_s": 0.09, "quadrupole_splitting_mm_per_s": 1.62, "Vzz_1e21_V_per_m2": 10.5, "asymmetry": 0, "Vzz_axis": "along c"}, "Ir2": {"isomer_shift_mm_per_s": -0.01, "quadrupole_splitting_mm_per_s": 0.68, "Vzz_1e21_V_per_m2": 4.44, "asymmetry": 0, "Vzz_axis": "along c"}, "Ir3": {"isomer_shift_mm_per_s": 1.53, "quadrupole_splitting_mm_per_s": 5.89, "Vzz_1e21_V_per_m2": 37.6, "asymmetry": 0.31, "Vzz_axis": "at right angles to c"}}, "mean_isomer_shift_mm_per_s": 0.78}, "structure": {"cell": {"a": 4.194, "c": 10.393}, "sites": [["La", "2g", 0, 0.5, 0.2564], ["Ta", "1a", 0, 0, 0], ["Ir", "1c", 0.5, 0.5, 0.5], ["Ir", "1d", 0, 0, 0.5], ["Ir", "2g", 0, 0.5, 0.8614], ["Si", "1b", 0.5, 0.5, 0], ["Si", "2g", 0, 0.5, 0.6222]], "relaxed_in": "r²SCAN", "starting_structure": "a calculated one from the Alexandria database"}, "ground_state": {"method": "r²SCAN", "program": "dft", "energy_above_hull_meV_per_atom": 13, "magnetic_order": "none"}, "notes_on_the_results": {"notes": ["The parameters are for atoms at rest. Velocities are for the γ ray of 73 keV. The splitting has the sign of eQVzz, for the ground level's tabulated quadrupole moment Q of +751 mb (Stone, IAEA, INDC(NDS)-0833, 2021). A site's number counts its element's sites in the structure's order.", "By Löwdin's projections in the DFT code, Ir1's d orbitals hold 8.08 electrons, and dxy + dx²−y² − (dxz + dyz)/2 − dz² is −0.22, with z along the axis of Vzz; Ir2's d orbitals hold 8.07 electrons, and dxy + dx²−y² − (dxz + dyz)/2 − dz² is −0.20, with z along the axis of Vzz; Ir3's d orbitals hold 8.01 electrons, and dxy + dx²−y² − (dxz + dyz)/2 − dz² is +0.05, with z along the axis of Vzz. These counts move charge from anions to cations, so they compare only between sites with like neighbours, and to about 0.03 electron. A positive imbalance makes Vzz more positive, but uneven p orbitals, which aren't counted, often outweigh it.", "The isomer shift is against Ir metal, from the density at the nucleus by a straight line that is fitted to the measured shifts of 7 sites. So few sites make the known error itself unsure, and five of them are complex ions, which we calculated in salts of our own choice."]}, "run_times": {"this_property": ["r²SCAN single point with electric field gradients (10 atoms, 2,250 k-points): 5.2 min on 4 vCPUs (Intel Xeon).", "r²SCAN single point with electric field gradients on a coarser k-mesh as a check (10 atoms, 968 k-points): 46 s on 4 vCPUs (Intel Xeon).", "r²SCAN single point (10 atoms, 486 k-points): 31 s on 4 vCPUs (AMD EPYC).", "Together these used 26 vCPU-minutes."]}}